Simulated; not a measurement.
{"material": "amorphous SiO₂/largely crystalline HfO₂ with an oxide layer of Te, at 10.9×10¹⁴ cations/cm²", "family": "thinner and thicker dipole layers between amorphous silica and largely crystalline hafnia", "design": {"dopant": "Te", "codopant": null, "share": 50, "cations": 12}, "added_cations_1e14_per_cm2": {"Te": 10.88}, "method": "Learned potentials made this structure. NEP89 quenched the two films, and PET-MAD relaxed them, and then, with every mass set to 25 u, melted the middle of the stack at 5000 K, held it at 3200 K for 4.5 ps, cooled it to 1400 K in 9 ps and then to 100 K, and relaxed it. r²SCAN at 500 eV (PAW, Γ point, dipole correction) then relaxed it for up to 12 steps, towards 0.12 eV/Å. Atoms tagged 0 stayed where the potentials put them, and those tagged 2 moved as one body. The undoped stacks' and crystalline oxides' values were calculated beforehand in the DFT code, with the same PAW files. A threshold shift is the vacuum step of a blank, which is the same stack with a layer of HfO₂, less this stack's. The blank's layer has as many cations as this one. What HSE06 adds to the blank is taken from a blank with eight. No cell was tested for whether bonds still join the silica to the hafnia.", "check_against_measurements": "At this dose the method failed its check. With La, Al and Y, mean shifts from the blank were 0.37 V off, where predicting no shift gives 0.29, though the three came out in the measured order. From the stack with no layer, which wasn't the check's zero, they were 0.20 V off. The measured values were interpolated or scaled from other doses, and the other elements and quantities are unchecked at this one. No measured shift was compared for Te.", "limits": "There is no silicon channel, gate metal or fixed charge, and the layer was put at the interface by hand. The potentials have no explicit long-range electrostatics. PET-MAD's energies favour large dipoles more than r²SCAN's do, so it probably exaggerates differences between layers. The slab's free faces can set its gap. The melt's height is fixed by an assumed volume for each oxide, which the added thickness mostly repeats.", "note": "This is one small glass. Its step scatters from glass to glass by 0.6 to 1.2 V, depending on the layer, so only the mean of many is a prediction. A state's shares are as the DFT code divides it among the atoms, and another division would give other shares.", "zero_of_the_shifts": "The blank only adds HfO₂ to HfO₂, which should shift nothing, yet its vacuum step lies 0.41 ± 0.05 V from that of the stack with no layer, for an unknown cause. So the zero of these shifts is unsure by about that much, and those from the blank were mostly more negative than the measured ones.", "threshold_shift_of_all_cells_V": {"mean": -0.941, "standard_error": 0.08, "cells": 128, "mean_from_the_stack_with_no_layer": -0.531}, "r2SCAN": {"vacuum_step_hafnia_less_silica_eV": -0.671, "slab_gap_eV": 2.779, "highest_filled_state_shares": {"Si": 0.0, "O": 0.89, "Hf": 0.04, "Te": 0.07}, "lowest_empty_state_shares": {"Si": 0.01, "O": 0.43, "Hf": 0.01, "Te": 0.55}, "threshold_shift_V": -0.992, "largest_force_left_eV_per_angstrom": 0.651, "dopants": {"Te": {"effective_coordination_number": 3.31, "oxygen_bond_angstrom": 1.936, "share_of_its_oxygens_on_Si": 0.29, "share_of_its_oxygens_on_Hf": 0.44}}, "Si_O_Si_bridges": 42, "oxygens_on_one_Si": 12, "O_O_bonds": 0}, "structure_from_the_learned_potentials": {"cell_angstrom": [10.5, 10.5, 32.0], "elements": "Si O O Si O O O O O O O O O O Si O O O O Si O Si O Si O O O Si O O Si O Si Si O O O O O Si O O Si Si Si Si Si O O O O O O Si Si O O O Si Si Si Si O O O O O O Si Si O O O O O Hf O O Hf Hf O O O Hf Hf O Hf O Hf O O Hf O O O O O O O O O O Hf Hf O Hf O Hf Hf Hf O O Hf O O O O O O O O Hf O O O O O O Hf O O Hf O Hf Hf O Hf O Hf Hf Hf O O O O O O Te Te O Te Te O O O Te O O O Te Te O O Te O Te Te O O O O Te O O O O O O O Te", "tags": "011000001100101101111111010100100110011011101011111001101100001100000110122221121212221222111222221221211121111121112211121121211222111122212122111111111111111111111111111111111111", "positions_angstrom": [[5.218, 5.362, 8.156], [0.883, 7.92, 9.973], [7.703, 3.766, 9.345], [4.324, 3.213, 6.267], [1.137, 1.319, 6.083], [6.629, 0.207, 6.286], [0.399, 10.289, 8.237], [4.559, 6.758, 7.597], [1.362, 5.197, 9.354], [6.055, 8.872, 13.165], [2.836, 3.386, 5.625], [2.194, 7.564, 6.813], [9.535, 9.551, 10.292], [7.838, 1.337, 8.403], [1.23, 3.559, 9.339], [9.597, 1.023, 15.074], [4.456, 1.588, 6.396], [8.966, 5.854, 10.27], [4.96, 6.906, 11.925], [8.413, 1.397, 12.61], [5.512, 5.614, 9.699], [4.219, 9.989, 9.555], [3.114, 0.517, 10.068], [4.97, 3.01, 11.574], [0.028, 6.51, 5.665], [9.087, 10.413, 12.758], [10.154, 7.907, 7.818], [1.261, 5.791, 13.464], [5.563, 3.87, 5.391], [4.366, 4.037, 7.69], [6.648, 4.787, 13.543], [4.326, 9.26, 6.445], [7.028, 4.199, 6.093], [9.065, 4.629, 9.174], [9.351, 7.649, 12.277], [3.38, 8.829, 8.809], [7.637, 2.713, 6.301], [5.098, 9.371, 10.773], [3.853, 1.928, 12.078], [1.472, 2.885, 6.362], [3.145, 6.652, 10.269], [7.176, 7.755, 10.92], [5.826, 8.249, 11.665], [0.607, 7.782, 6.495], [1.556, 6.461, 10.351], [0.201, 0.11, 6.616], [8.288, 6.704, 11.498], [4.079, 4.354, 11.312], [4.319, 3.092, 14.959], [9.262, 2.679, 13.17], [0.038, 4.848, 13.969], [1.792, 2.91, 7.953], [9.182, 0.542, 6.304], [4.398, 5.857, 10.851], [7.358, 2.229, 9.734], [9.522, 5.233, 7.714], [5.795, 2.366, 10.293], [1.915, 2.794, 10.567], [10.381, 8.952, 9.05], [7.81, 1.194, 6.801], [5.103, 0.162, 6.837], [3.623, 8.076, 7.384], [10.127, 3.434, 9.497], [8.146, 1.657, 11.043], [5.194, 0.178, 8.445], [0.514, 9.245, 5.781], [6.644, 5.122, 7.388], [0.252, 3.848, 5.889], [9.777, 5.136, 6.127], [2.49, 1.427, 11.252], [2.689, 5.158, 13.85], [8.309, 4.967, 5.405], [0.208, 9.84, 22.923], [5.43, 8.422, 24.784], [5.431, 5.703, 24.6], [1.933, 6.958, 26.181], [1.932, 5.704, 24.6], [5.639, 10.051, 20.704], [9.01, 5.745, 22.451], [5.428, 1.702, 26.173], [7.08, 9.79, 22.867], [3.678, 0.409, 26.538], [9.188, 7.194, 20.404], [7.179, 9.54, 25.07], [0.18, 4.295, 25.087], [1.927, 3.177, 24.791], [7.193, 8.515, 21.169], [7.177, 2.849, 26.607], [8.927, 1.702, 26.176], [8.93, 3.18, 24.794], [3.675, 1.872, 22.746], [1.849, 5.918, 22.454], [8.749, 2.022, 20.844], [7.179, 8.104, 26.603], [1.923, 0.454, 24.586], [8.934, 5.708, 24.606], [8.927, 0.455, 24.587], [1.932, 8.424, 24.783], [0.736, 6.45, 16.854], [0.178, 2.849, 26.609], [5.428, 0.451, 24.586], [7.185, 1.834, 22.752], [3.68, 4.292, 25.08], [2.004, 0.78, 22.515], [3.791, 4.549, 22.931], [5.428, 6.037, 22.538], [3.681, 8.106, 26.602], [3.594, 8.469, 21.255], [7.172, 3.328, 21.234], [7.6, 3.982, 16.791], [7.148, 4.531, 22.96], [9.937, 8.807, 15.782], [5.431, 6.956, 26.182], [1.894, 9.978, 20.958], [3.63, 7.049, 22.754], [3.717, 9.822, 22.822], [7.177, 0.408, 26.542], [3.683, 5.661, 26.555], [7.011, 2.003, 16.359], [5.515, 4.776, 20.954], [0.158, 1.809, 22.382], [3.681, 9.54, 25.066], [0.91, 0.332, 16.955], [3.764, 8.876, 19.163], [7.181, 5.661, 26.56], [8.138, 5.762, 17.751], [8.931, 8.427, 24.792], [0.175, 4.59, 22.981], [8.843, 0.643, 22.461], [5.43, 3.176, 24.788], [0.188, 5.661, 26.563], [1.927, 1.702, 26.174], [2.076, 4.68, 20.984], [5.434, 0.815, 22.445], [3.654, 3.412, 21.181], [2.076, 2.089, 20.822], [0.182, 9.542, 25.068], [0.175, 0.407, 26.543], [8.933, 6.959, 26.188], [0.219, 8.61, 21.209], [7.18, 4.294, 25.085], [3.931, 3.901, 19.086], [3.678, 2.85, 26.603], [0.185, 8.105, 26.602], [1.149, 6.068, 11.867], [9.535, 3.483, 16.238], [1.327, 0.632, 12.017], [1.558, 0.16, 18.91], [6.292, 8.137, 14.95], [5.417, 2.23, 20.983], [10.433, 9.317, 12.027], [9.569, 0.025, 16.615], [7.545, 5.74, 12.585], [5.377, 7.507, 21.048], [0.052, 7.106, 22.567], [4.027, 4.855, 15.346], [4.222, 1.076, 18.432], [0.394, 9.153, 19.051], [0.106, 1.389, 19.297], [10.452, 2.993, 14.669], [5.18, 10.065, 18.712], [6.898, 9.929, 15.574], [6.842, 3.707, 18.897], [8.851, 7.335, 18.486], [7.24, 8.177, 19.029], [5.991, 1.153, 15.06], [1.243, 7.926, 15.961], [5.648, 4.701, 16.825], [5.393, 5.684, 14.184], [4.63, 8.219, 15.651], [1.117, 7.31, 14.134], [0.122, 2.831, 20.692], [7.358, 7.048, 22.513], [6.072, 3.551, 12.654], [8.726, 4.598, 20.891], [7.013, 1.238, 13.455], [8.902, 9.704, 21.047], [7.453, 4.326, 14.836], [1.914, 7.434, 20.948], [5.397, 5.006, 18.842]]}, "structure_after_r2SCAN": {"cell_angstrom": [10.5, 10.5, 32.0], "elements": "Si O O Si O O O O O O O O O O Si O O O O Si O Si O Si O O O Si O O Si O Si Si O O O O O Si O O Si Si Si Si Si O O O O O O Si Si O O O Si Si Si Si O O O O O O Si Si O O O O O Hf O O Hf Hf O O O Hf Hf O Hf O Hf O O Hf O O O O O O O O O O Hf Hf O Hf O Hf Hf Hf O O Hf O O O O O O O O Hf O O O O O O Hf O O Hf O Hf Hf O Hf O Hf Hf Hf O O O O O O Te Te O Te Te O O O Te O O O Te Te O O Te O Te Te O O O O Te O O O O O O O Te", "tags": "011000001100101101111111010100100110011011101011111001101100001100000110122221121212221222111222221221211121111121112211121121211222111122212122111111111111111111111111111111111111", "positions_angstrom": [[5.218, 5.362, 8.156], [0.901, 7.909, 9.988], [7.739, 3.782, 9.356], [4.324, 3.213, 6.267], [1.137, 1.319, 6.083], [6.629, 0.207, 6.286], [0.399, 10.289, 8.237], [4.559, 6.758, 7.597], [1.434, 5.232, 9.346], [6.027, 8.867, 13.216], [2.836, 3.386, 5.625], [2.194, 7.564, 6.813], [9.544, 9.534, 10.292], [7.838, 1.337, 8.403], [1.274, 3.596, 9.34], [10.25, 0.644, 14.57], [4.456, 1.588, 6.396], [9.009, 5.926, 10.207], [5.028, 6.908, 11.934], [8.342, 1.332, 12.542], [5.584, 5.653, 9.679], [4.213, 9.996, 9.557], [3.089, 0.498, 10.066], [5.005, 3.013, 11.43], [0.028, 6.51, 5.665], [8.874, 10.275, 12.626], [10.154, 7.907, 7.818], [1.574, 5.502, 13.439], [5.563, 3.87, 5.391], [4.366, 4.037, 7.69], [6.817, 4.649, 13.345], [4.326, 9.26, 6.445], [7.028, 4.199, 6.093], [9.093, 4.645, 9.177], [9.446, 7.617, 12.281], [3.38, 8.829, 8.809], [7.637, 2.713, 6.301], [5.098, 9.383, 10.784], [3.925, 1.943, 12.006], [1.472, 2.885, 6.362], [3.233, 6.699, 10.228], [7.237, 7.847, 10.964], [5.849, 8.281, 11.681], [0.607, 7.782, 6.495], [1.651, 6.482, 10.363], [0.201, 0.11, 6.616], [8.346, 6.749, 11.446], [4.129, 4.381, 11.246], [4.66, 2.675, 14.827], [9.423, 2.486, 12.949], [0.251, 4.644, 13.826], [1.792, 2.91, 7.953], [9.182, 0.542, 6.304], [4.469, 5.886, 10.829], [7.339, 2.242, 9.688], [9.522, 5.233, 7.714], [5.746, 2.388, 10.098], [1.985, 2.841, 10.548], [10.381, 8.952, 9.05], [7.81, 1.194, 6.801], [5.103, 0.162, 6.837], [3.623, 8.076, 7.384], [10.174, 3.484, 9.532], [8.05, 1.603, 10.981], [5.194, 0.178, 8.445], [0.514, 9.245, 5.781], [6.644, 5.122, 7.388], [0.252, 3.848, 5.889], [9.777, 5.136, 6.127], [2.524, 1.463, 11.242], [2.884, 4.587, 13.753], [8.309, 4.967, 5.405], [0.651, 9.493, 22.358], [5.868, 8.084, 24.28], [5.869, 5.365, 24.095], [2.371, 6.619, 25.677], [2.37, 5.366, 24.095], [5.887, 9.601, 20.273], [9.448, 5.379, 21.986], [5.866, 1.364, 25.669], [7.535, 9.457, 22.384], [4.116, 0.071, 26.033], [10.09, 6.775, 19.504], [7.617, 9.202, 24.566], [0.618, 3.957, 24.583], [2.365, 2.839, 24.287], [7.479, 8.226, 20.66], [7.615, 2.511, 26.103], [9.365, 1.364, 25.671], [9.368, 2.842, 24.29], [4.102, 1.53, 22.258], [2.294, 5.62, 21.936], [9.189, 1.637, 20.297], [7.617, 7.766, 26.099], [2.361, 0.116, 24.082], [9.372, 5.37, 24.101], [9.365, 0.117, 24.082], [2.37, 8.086, 24.279], [0.785, 6.3, 16.895], [0.616, 2.511, 26.104], [5.866, 0.113, 24.081], [7.635, 1.464, 22.21], [4.118, 3.954, 24.576], [2.417, 0.432, 22.019], [4.241, 4.224, 22.449], [5.85, 5.69, 22.056], [4.119, 7.768, 26.098], [4.088, 8.169, 20.753], [7.598, 2.964, 20.743], [8.016, 3.677, 16.409], [7.572, 4.186, 22.46], [10.683, 8.69, 15.435], [5.869, 6.618, 25.678], [2.35, 9.678, 20.388], [4.07, 6.753, 22.272], [4.107, 9.49, 22.345], [7.615, 0.069, 26.038], [4.121, 5.322, 26.05], [7.169, 1.826, 16.136], [5.919, 4.388, 20.503], [0.564, 1.484, 21.884], [4.119, 9.202, 24.562], [1.602, 0.306, 16.485], [4.116, 8.522, 18.538], [7.619, 5.323, 26.056], [8.65, 5.448, 17.208], [9.369, 8.089, 24.288], [0.637, 4.266, 22.472], [9.286, 0.227, 21.926], [5.868, 2.838, 24.284], [0.626, 5.323, 26.059], [2.365, 1.364, 25.67], [2.574, 4.381, 20.489], [5.852, 0.449, 21.932], [4.086, 3.057, 20.732], [2.497, 1.766, 20.347], [0.62, 9.204, 24.564], [0.613, 0.069, 26.039], [9.371, 6.621, 25.684], [0.689, 8.235, 20.561], [7.618, 3.956, 24.581], [4.386, 3.483, 18.606], [4.116, 2.512, 26.099], [0.623, 7.767, 26.097], [1.388, 6.028, 11.898], [9.866, 2.931, 15.872], [1.358, 0.74, 12.064], [2.2, 0.015, 18.446], [6.884, 8.092, 14.798], [5.841, 1.842, 20.456], [10.387, 9.345, 12.049], [10.266, -0.09, 16.247], [7.604, 5.76, 12.477], [5.752, 7.067, 20.505], [0.449, 6.778, 21.944], [4.309, 4.458, 15.239], [4.871, 0.275, 17.069], [1.096, 8.941, 18.307], [0.606, 1.013, 18.844], [10.802, 2.689, 14.238], [5.657, 9.32, 17.872], [7.438, 9.753, 15.414], [7.269, 3.495, 18.491], [9.302, 7.073, 17.831], [7.671, 7.583, 18.717], [5.953, 0.975, 15.06], [1.716, 7.645, 16.072], [5.981, 4.418, 16.464], [5.485, 5.366, 14.032], [5.453, 8.0, 16.026], [1.739, 6.907, 14.291], [0.507, 2.502, 20.209], [7.814, 6.7, 21.893], [6.241, 3.503, 12.368], [9.178, 4.22, 20.431], [7.03, 1.306, 13.455], [9.31, 9.261, 20.488], [7.764, 4.17, 14.518], [2.411, 7.13, 20.426], [5.77, 4.707, 18.462]]}, "run_times": ["melt and quench of 2 cells with the learned potential PET-MAD, 64 runs (180 atoms): 2,871 to 10,060 s each on 4 vCPUs (AMD EPYC, Intel Xeon).", "r²SCAN relaxation, 128 runs (180 atoms): 181 to 1,734 s each on 16 vCPUs (AMD EPYC, Intel Xeon).", "HSE06 single point, 4 runs (180 atoms): 1,315 to 2,470 s each on 16 vCPUs (Intel Xeon)."]}